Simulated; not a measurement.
{"formula": "CaAl12O19", "space_group": "P6_3/mmc", "property": "electric field gradients and quadrupole couplings", "method": {"name": "r²SCAN", "program": "dft", "known_error": "In our tests on 74 crystals, 83 quadrupole couplings of various elements lay typically 10% from the measured ones, and within 25% four times in five, though small ones can be far off."}, "notes": ["The gradients are for atoms at rest. Vzz is the tensor's principal value of largest size. A coupling is the size of eQVzz/h, for the isotope's tabulated quadrupole moment Q (Stone, IAEA, INDC(NDS)-0833, 2021). A site's number counts its element's sites in the structure's order.", "The remaining notes are on the crystal's structure and ground state.", "The gap in r²SCAN is typically 20 to 30% too narrow, by our tests."], "values": {"sites": {"Ca": {"Vzz_1e21_V_per_m2": -0.94, "asymmetry": 0.0, "isotope": "43Ca", "quadrupole_coupling_size_MHz": 0.927, "highest_NQR_line_MHz": 0.199}, "Al1": {"Vzz_1e21_V_per_m2": 0.073, "asymmetry": 0.0, "Vzz_axis": "along c", "isotope": "27Al", "quadrupole_coupling_size_MHz": 0.257, "highest_NQR_line_MHz": 0.077}, "Al2": {"Vzz_1e21_V_per_m2": 6.11, "asymmetry": 0.0, "Vzz_axis": "along c", "isotope": "27Al", "quadrupole_coupling_size_MHz": 21.7, "highest_NQR_line_MHz": 6.5}, "Al3": {"Vzz_1e21_V_per_m2": 0.66, "asymmetry": 0.0, "Vzz_axis": "along c (towards a neighbouring O)", "isotope": "27Al", "quadrupole_coupling_size_MHz": 2.34, "highest_NQR_line_MHz": 0.701}, "Al4": {"Vzz_1e21_V_per_m2": 0.43, "asymmetry": 0.0, "Vzz_axis": "along c", "isotope": "27Al", "quadrupole_coupling_size_MHz": 1.53, "highest_NQR_line_MHz": 0.46}, "Al5": {"Vzz_1e21_V_per_m2": 1.28, "asymmetry": 0.76, "Vzz_axis": "at 68° to its shortest bond (to O)", "isotope": "27Al", "quadrupole_coupling_size_MHz": 4.55, "highest_NQR_line_MHz": 1.25}, "O1": {"Vzz_1e21_V_per_m2": 1.18, "asymmetry": 0.0, "isotope": "17O", "quadrupole_coupling_size_MHz": 0.732, "highest_NQR_line_MHz": 0.219}, "O2": {"Vzz_1e21_V_per_m2": 3.77, "asymmetry": 0.0, "isotope": "17O", "quadrupole_coupling_size_MHz": 2.34, "highest_NQR_line_MHz": 0.701}, "O3": {"Vzz_1e21_V_per_m2": 4.27, "asymmetry": 0.3, "isotope": "17O", "quadrupole_coupling_size_MHz": 2.64, "highest_NQR_line_MHz": 0.779}, "O4": {"Vzz_1e21_V_per_m2": 3.59, "asymmetry": 0.09, "isotope": "17O", "quadrupole_coupling_size_MHz": 2.22, "highest_NQR_line_MHz": 0.666}, "O5": {"Vzz_1e21_V_per_m2": -3.26, "asymmetry": 0.78, "isotope": "17O", "quadrupole_coupling_size_MHz": 2.02, "highest_NQR_line_MHz": 0.554}}}, "structure": {"cell": {"a": 5.562, "c": 21.818}, "sites": [["Ca", "2c", "1/3", "2/3", 0.25], ["Al", "2a", 0, 0, 0], ["Al", "2b", 0, 0, 0.25], ["Al", "4f", "1/3", "2/3", 0.5283], ["Al", "4f", "1/3", "2/3", 0.6912], ["Al", "12k", 0.1683, 0.3366, 0.1095], ["O", "4e", 0, 0, 0.1502], ["O", "4f", "1/3", "2/3", 0.0546], ["O", "6h", 0.8184, 0.6368, 0.25], ["O", "12k", 0.155, 0.31, 0.5523], ["O", "12k", 0.4966, 0.9932, 0.1494]], "relaxed_in": "r²SCAN", "starting_structure": "a calculated one from the Materials Project"}, "ground_state": {"method": "r²SCAN", "program": "dft", "energy_above_hull_meV_per_atom": 2, "magnetic_order": "none"}, "notes_on_the_results": {"notes": ["By Löwdin's projections, Al2's p orbital along the axis of Vzz holds 0.37 electrons, and the two across it 0.44 each on average; Al3's p orbital along the axis of Vzz holds 0.36 electrons, and the two across it 0.38 each on average; Al5's p orbital along the axis of Vzz holds 0.41 electrons, and the two across it 0.42 each on average. These counts move charge from anions to cations, so they compare only between sites with like neighbours, and to about 0.03 electron. So small an imbalance says little about the gradient."]}, "run_times": {"this_property": ["r²SCAN single point with electric field gradients (64 atoms, 98 k-points): 11 s on 16 vCPUs (AMD EPYC).", "r²SCAN single point (64 atoms, 98 k-points): 17 s on 16 vCPUs (AMD EPYC).", "Together these used 7.5 vCPU-minutes."]}}